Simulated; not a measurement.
{"material": "VNi₂Ga on Si(110)", "family": "metallic compounds on silicon and germanium", "design": {"semiconductor": "Si", "face": "(110)", "contact": "VNi2Ga"}, "name": "VNi₂Ga on Si(110)", "semiconductor": "Si", "semiconductor_face": "(110)", "contact": "VNi2Ga", "contact_structure": "relaxed from COD 1522462", "contact_space_group": "Fm-3m", "spin": "none, so any magnetic order is left out", "terminating_element": null, "segregated_element": null, "method": "Periodic cells of alternating semiconductor and contact, each with two interfaces and its own orientation of the contact, which takes the strain. The learned potential PET-MAD chose each cell's endings and arrangement. Our DFT code then relaxed all but the semiconductor's middle in r²SCAN (PAW, 480 eV). A barrier joins r²SCAN's Fermi level to the bulk's HSE06 band edges through the electrostatic potential in that middle, with spin–orbit coupling in the valence edge. It and the interface energy are means of the cell's two interfaces. The interface energy is against the bulk semiconductor and the strained contact, whose strain energy is the learned potential's, at the chemical potentials given, which are in the middle of any range that is left free, and against the pure element for any added atoms. That with no reservoir has each cell at the potentials that favour it least, of those that the two crystals allow. A relaxation has settled once its forces are under 0.12 eV/Å and the next step promises under 0.03 eV, or once they are under 0.35 eV/Å and two steps have gained under 0.03 eV.", "check_against_measurements": {"summary": "This method failed its comparison with measurements on such contacts. Against published barriers of 12 compound contacts on Si and Ge, half of them sputtered nitrides and most with one reading, it was 0.30 eV off (root mean square). The difference between two contacts was 0.36 eV off, which is worse than the 0.26 eV of predicting none, and had the right sign in only 7 of 18 pairs that differ by 0.2 eV or more. Three of the nitrides, including the worst miss, had an amorphous layer at the interface, which the calculation lacks, but it fails without them too. SiGe and interface energies are unchecked. So these values are this method's, and aren't known to be a real contact's.", "properties": {}}, "notes": ["every interface is clean and at 0 K; the search lets the outer 3 to 4 Å of each crystal mix, which for a reactive metal can take up most or all of the contact, as that may be only 11 Å thick", "the search is short and can miss the lowest arrangement, and the barriers have no image lowering or band bending", "the k-mesh is shifted to leave out the zone's centre, so states at a band's very edge aren't sampled; a negative barrier means that the Fermi level lies in the band, and its size is rough", "VASP supplied the band edges' small steps from the k-mesh to the true extrema, and the spin–orbit shift"], "caution": "Some of these results are doubtful; see the notes after them.", "electron_barrier_eV": 0.5, "hole_barrier_eV": 0.62, "hse06_band_gap_eV": 1.12, "interface_energy_J_per_m2": 0.28, "interface_energy_with_no_reservoir_J_per_m2": 0.81, "values_are": "means over the cells", "cells_without_a_result": 0, "barrier_standard_error_eV": 0.1, "barrier_standard_error_is": "from the 0.14 eV by which such a contact's cells usually scatter", "chemical_potentials_against_the_elements_eV": {"Si": 0.0, "V": -0.41, "Ni": -0.2, "Ga": -0.41}, "cells": [{"contact_face": "(100)", "contact_strains_percent": [0.5, -5.2], "area_angstrom2": 62.8, "formula": "Ga16Ni43Si76V16", "electron_barrier_eV": 0.5, "hole_barrier_eV": 0.62, "interface_energy_J_per_m2": 0.25, "rough_electron_barriers_at_the_semiconductors_upper_and_lower_faces_from_the_field_in_its_middle_eV": [0.58, 0.42], "k_mesh": [6, 2, 1], "largest_force_eV_per_angstrom": 0.117, "relaxation_settled": true, "thickest_mixed_layer_angstrom": 1.3, "contact_atoms": 75, "contact_atoms_over_3.6_angstrom_from_the_semiconductors": 42, "structure_from_the_learned_potential": {"lattice_angstrom": [[0.0, 5.44, 0.0], [-11.539, 0.0, 0.0], [-0.577, -1.679, 37.037]], "species": ["Ni", "Ni", "Ni", "Ni", "Ni", "Ni", "Ni", "Ni", "Ga", "V", "V", "Ga", "Ga", "V", "V", "Ga", "Ni", "Ni", "Ni", "Ni", "Ni", "Ni", "Ni", "Ni", "Si", "Si", "Si", "Si", "Si", "Si", "Ni", "Ni", "Si", "Si", "Si", "Si", "Si", "Si", "Si", "Si", "Si", "Si", "Si", "Si", "Si", "Si", "Si", "Si", "Si", "Si", "Si", "Si", "Si", "Si", "Si", "Si", "Si", "Si", "Si", "Si", "Si", "Si", "Si", "Si", "Si", "Si", "Si", "Si", "Si", "Si", "Si", "Si", "Si", "Si", "Si", "Si", "Si", "Si", "Si", "Si", "Si", "Si", "Si", "Si", "Si", "Si", "Si", "Si", "Si", "Si", "Si", "Si", "Ni", "Si", "Si", "Si", "Si", "Si", "Si", "Si", "Si", "Si", "Si", "Ni", "Ni", "Ni", "Ni", "Ni", "Ni", "Ni", "Ni", "Ga", "Ga", "V", "V", "V", "Ga", "V", "Ga", "Ni", "Ni", "Ni", "Ni", "Ni", "Ni", "Ni", "Ni", "V", "Ga", "V", "Ga", "V", "Ga", "V", "Ga", "Ni", "Ni", "Ni", "Ni", "Ni", "Ni", "Ni", "Ni", "V", "Ga", "V", "Ga", "V", "Ga", "V", "Ga"], "cartesian_positions_angstrom": [[-10.49, 3.392, -16.175], [-10.484, 0.715, -16.168], [-1.614, 3.402, -15.952], [-4.682, 3.458, -16.068], [-1.623, 0.708, -15.933], [-4.676, 0.647, -16.046], [-7.324, 3.451, -15.847], [-7.332, 0.659, -15.847], [-9.024, 2.075, -14.689], [-3.2, 4.765, -14.619], [-8.972, 4.775, -14.63], [-3.156, 2.075, -14.625], [-0.172, 4.774, -14.567], [-5.913, 2.048, -14.484], [-0.2, 2.046, -14.436], [-5.95, 4.771, -14.265], [-7.638, 0.825, -13.159], [-1.78, 0.591, -13.136], [-10.239, 0.622, -12.984], [-4.391, 0.784, -12.939], [-7.592, 3.288, -13.109], [-1.675, 3.497, -13.08], [-4.438, 3.308, -12.844], [-10.322, 3.486, -12.887], [-6.074, 2.106, -11.811], [-8.652, 4.747, -11.782], [-0.279, 4.773, -11.75], [-3.155, 4.73, -11.722], [-2.78, 2.081, -11.71], [-9.064, 2.089, -11.699], [-0.346, 1.92, -11.62], [-6.217, 4.916, -11.572], [-5.774, 1.173, -9.695], [-7.709, 5.229, -9.631], [-0.001, 0.189, -9.611], [-1.912, 1.571, -9.563], [-3.707, 5.443, -9.56], [-9.491, 1.372, -9.525], [-5.768, 2.624, -7.755], [0.008, 4.171, -7.708], [-3.874, 4.052, -7.683], [-9.632, 2.761, -7.658], [-7.668, 3.991, -7.671], [-1.905, 2.83, -7.631], [-1.923, 1.368, -5.774], [-9.61, 1.361, -5.765], [-5.764, 1.354, -5.774], [0.006, 0.024, -5.754], [-7.679, -0.011, -5.785], [-3.856, -0.003, -5.772], [0.0, 4.08, -3.846], [-7.693, 4.08, -3.846], [-3.846, 4.08, -3.846], [-9.616, 2.72, -3.846], [-5.77, 2.72, -3.846], [-1.923, 2.72, -3.846], [-9.616, 1.36, -1.923], [-5.77, 1.36, -1.923], [-1.923, 1.36, -1.923], [-7.693, 0.0, -1.923], [-3.846, 0.0, -1.923], [0.0, 0.0, -1.923], [-7.693, 4.08, 0.0], [-3.846, 4.08, 0.0], [0.0, 4.08, 0.0], [-5.77, 2.72, 0.0], [-1.923, 2.72, 0.0], [-9.616, 2.72, 0.0], [-5.77, 1.36, 1.923], [-1.923, 1.36, 1.923], [-9.616, 1.36, 1.923], [-3.846, 0.0, 1.923], [0.0, 0.0, 1.923], [-7.693, 0.0, 1.923], [-3.846, 4.08, 3.846], [0.0, 4.08, 3.846], [-7.693, 4.08, 3.846], [-1.923, 2.72, 3.846], [-9.616, 2.72, 3.846], [-5.77, 2.72, 3.846], [-1.945, 1.35, 5.755], [-9.623, 1.389, 5.851], [-5.759, 1.326, 5.737], [-0.005, 0.039, 5.738], [-7.703, 0.029, 5.737], [-3.85, -0.031, 5.79], [-7.697, 4.061, 7.581], [-11.554, 4.096, 7.606], [-3.869, 4.037, 7.724], [-1.929, 2.697, 7.676], [-5.774, 2.669, 7.662], [-9.634, 2.798, 7.808], [-4.953, 4.619, 9.61], [-7.427, 5.098, 9.641], [-0.111, 5.175, 9.675], [-5.768, 1.336, 9.635], [-1.765, 1.437, 9.692], [-9.574, 2.648, 10.245], [-3.651, 3.249, 10.816], [-3.593, 0.419, 10.858], [-9.596, 0.363, 10.84], [-1.19, 3.437, 10.916], [-6.376, 3.348, 10.938], [-7.675, 1.505, 11.154], [-11.457, 1.598, 11.28], [-8.331, 4.099, 11.57], [-10.771, 4.101, 11.677], [-5.066, 1.755, 11.958], [-2.368, 1.767, 12.259], [-4.98, 4.48, 12.278], [-2.488, 4.453, 12.431], [-6.814, 0.36, 13.248], [-0.683, 0.356, 13.378], [-9.498, 0.378, 13.368], [-6.829, 3.061, 13.44], [-0.666, 3.074, 13.5], [-9.493, 3.093, 13.525], [-3.787, 0.433, 13.78], [-3.823, 3.052, 13.804], [-5.476, 4.515, 14.9], [-2.11, 4.48, 15.006], [-2.099, 1.716, 15.029], [-5.481, 1.68, 14.962], [-8.084, 1.686, 15.038], [-8.079, 4.503, 15.044], [-10.911, 1.698, 15.014], [-10.92, 4.491, 15.033], [-6.653, 0.373, 16.622], [-3.815, 0.367, 16.417], [-3.831, 3.093, 16.431], [-0.775, 3.097, 16.575], [-0.784, 0.381, 16.597], [-9.525, 0.376, 16.558], [-9.515, 3.094, 16.5], [-6.642, 3.104, 16.564], [-5.113, 1.736, 18.068], [-2.416, 4.44, 17.884], [-10.848, 1.755, 18.138], [-8.133, 4.434, 18.017], [-2.421, 1.749, 17.891], [-10.845, 4.436, 18.136], [-8.126, 1.756, 18.016], [-5.11, 4.454, 18.072], [-6.653, 3.096, 19.465], [-3.684, 3.097, 19.573], [-3.708, 0.374, 19.553], [-0.949, 0.371, 19.399], [-0.936, 3.096, 19.417], [-9.424, 3.095, 19.65], [-9.414, 0.376, 19.592], [-6.646, 0.372, 19.51]]}, "structure_relaxed_in_r2scan": {"lattice_angstrom": [[0.0, 5.44, 0.0], [-11.539, 0.0, 0.0], [-0.587, -1.665, 37.066]], "species": ["Ni", "Ni", "Ni", "Ni", "Ni", "Ni", "Ni", "Ni", "Ga", "V", "V", "Ga", "Ga", "V", "V", "Ga", "Ni", "Ni", "Ni", "Ni", "Ni", "Ni", "Ni", "Ni", "Si", "Si", "Si", "Si", "Si", "Si", "Ni", "Ni", "Si", "Si", "Si", "Si", "Si", "Si", "Si", "Si", "Si", "Si", "Si", "Si", "Si", "Si", "Si", "Si", "Si", "Si", "Si", "Si", "Si", "Si", "Si", "Si", "Si", "Si", "Si", "Si", "Si", "Si", "Si", "Si", "Si", "Si", "Si", "Si", "Si", "Si", "Si", "Si", "Si", "Si", "Si", "Si", "Si", "Si", "Si", "Si", "Si", "Si", "Si", "Si", "Si", "Si", "Si", "Si", "Si", "Si", "Si", "Si", "Ni", "Si", "Si", "Si", "Si", "Si", "Si", "Si", "Si", "Si", "Si", "Ni", "Ni", "Ni", "Ni", "Ni", "Ni", "Ni", "Ni", "Ga", "Ga", "V", "V", "V", "Ga", "V", "Ga", "Ni", "Ni", "Ni", "Ni", "Ni", "Ni", "Ni", "Ni", "V", "Ga", "V", "Ga", "V", "Ga", "V", "Ga", "Ni", "Ni", "Ni", "Ni", "Ni", "Ni", "Ni", "Ni", "V", "Ga", "V", "Ga", "V", "Ga", "V", "Ga"], "cartesian_positions_angstrom": [[-10.482, 3.374, -16.183], [-10.465, 0.723, -16.169], [-1.637, 3.406, -15.98], [-4.621, 3.442, -16.064], [-1.658, 0.692, -15.961], [-4.595, 0.655, -16.041], [-7.332, 3.442, -15.859], [-7.359, 0.658, -15.855], [-9.018, 2.081, -14.676], [-3.158, 4.752, -14.57], [-8.962, 4.769, -14.615], [-3.129, 2.074, -14.605], [-0.178, 4.775, -14.591], [-5.92, 2.037, -14.516], [-0.217, 2.048, -14.498], [-5.928, 4.775, -14.3], [-7.647, 0.806, -13.156], [-1.75, 0.604, -13.1], [-10.267, 0.648, -12.975], [-4.363, 0.767, -12.924], [-7.512, 3.286, -13.087], [-1.613, 3.48, -13.028], [-4.466, 3.297, -12.85], [-10.402, 3.439, -12.907], [-6.057, 2.039, -11.831], [-8.692, 4.707, -11.823], [-0.259, 4.796, -11.74], [-3.168, 4.702, -11.726], [-2.821, 2.092, -11.724], [-9.038, 2.112, -11.736], [-0.364, 1.843, -11.434], [-6.235, 4.983, -11.549], [-5.78, 1.168, -9.694], [-7.749, 5.224, -9.673], [0.0, 0.174, -9.588], [-1.917, 1.576, -9.558], [-3.694, 5.444, -9.563], [-9.502, 1.4, -9.546], [-5.777, 2.616, -7.761], [0.006, 4.175, -7.688], [-3.882, 4.053, -7.684], [-9.639, 2.762, -7.657], [-7.679, 4.001, -7.692], [-1.91, 2.83, -7.624], [-1.926, 1.367, -5.773], [-9.612, 1.362, -5.767], [-5.77, 1.356, -5.773], [0.005, 0.031, -5.744], [-7.68, -0.013, -5.795], [-3.863, -0.002, -5.775], [0.0, 4.08, -3.846], [-7.693, 4.08, -3.846], [-3.846, 4.08, -3.846], [-9.616, 2.72, -3.846], [-5.77, 2.72, -3.846], [-1.923, 2.72, -3.846], [-9.616, 1.36, -1.923], [-5.77, 1.36, -1.923], [-1.923, 1.36, -1.923], [-7.693, 0.0, -1.923], [-3.846, 0.0, -1.923], [0.0, 0.0, -1.923], [-7.693, 4.08, 0.0], [-3.846, 4.08, 0.0], [0.0, 4.08, 0.0], [-5.77, 2.72, 0.0], [-1.923, 2.72, 0.0], [-9.616, 2.72, 0.0], [-5.77, 1.36, 1.923], [-1.923, 1.36, 1.923], [-9.616, 1.36, 1.923], [-3.846, 0.0, 1.923], [0.0, 0.0, 1.923], [-7.693, 0.0, 1.923], [-3.846, 4.08, 3.846], [0.0, 4.08, 3.846], [-7.693, 4.08, 3.846], [-1.923, 2.72, 3.846], [-9.616, 2.72, 3.846], [-5.77, 2.72, 3.846], [-1.955, 1.355, 5.755], [-9.627, 1.388, 5.858], [-5.766, 1.31, 5.722], [-0.012, 0.043, 5.734], [-7.711, 0.023, 5.728], [-3.848, -0.042, 5.802], [-7.702, 4.057, 7.574], [-11.563, 4.1, 7.6], [-3.897, 4.03, 7.74], [-1.939, 2.698, 7.682], [-5.791, 2.648, 7.635], [-9.642, 2.804, 7.811], [-4.922, 4.64, 9.655], [-7.374, 5.092, 9.626], [-0.11, 5.181, 9.668], [-5.746, 1.345, 9.607], [-1.749, 1.441, 9.69], [-9.577, 2.652, 10.274], [-3.646, 3.27, 10.878], [-3.548, 0.403, 10.883], [-9.582, 0.344, 10.771], [-1.189, 3.433, 10.907], [-6.352, 3.346, 10.925], [-7.651, 1.488, 11.107], [-11.453, 1.581, 11.26], [-8.318, 4.104, 11.547], [-10.782, 4.114, 11.66], [-5.054, 1.743, 11.92], [-2.37, 1.79, 12.249], [-4.998, 4.484, 12.32], [-2.442, 4.463, 12.457], [-6.846, 0.38, 13.267], [-0.651, 0.381, 13.426], [-9.488, 0.408, 13.31], [-6.844, 3.052, 13.424], [-0.648, 3.077, 13.531], [-9.492, 3.122, 13.507], [-3.778, 0.451, 13.755], [-3.806, 3.06, 13.806], [-5.48, 4.509, 14.863], [-2.118, 4.481, 15.011], [-2.109, 1.739, 15.067], [-5.476, 1.709, 14.95], [-8.132, 1.7, 15.042], [-8.131, 4.506, 15.056], [-10.84, 1.701, 15.023], [-10.84, 4.504, 15.056], [-6.657, 0.384, 16.572], [-3.835, 0.364, 16.424], [-3.835, 3.082, 16.456], [-0.742, 3.109, 16.557], [-0.772, 0.389, 16.556], [-9.501, 0.389, 16.62], [-9.494, 3.105, 16.571], [-6.652, 3.115, 16.538], [-5.153, 1.744, 18.061], [-2.391, 4.446, 17.849], [-10.872, 1.754, 18.149], [-8.07, 4.438, 18.037], [-2.388, 1.752, 17.858], [-10.867, 4.451, 18.143], [-8.063, 1.765, 18.041], [-5.149, 4.453, 18.063], [-6.632, 3.104, 19.555], [-3.689, 3.1, 19.537], [-3.712, 0.378, 19.504], [-0.965, 0.374, 19.414], [-0.933, 3.103, 19.453], [-9.429, 3.103, 19.642], [-9.411, 0.386, 19.588], [-6.624, 0.376, 19.554]]}}, {"contact_face": "(100)", "contact_strains_percent": [5.9, -0.1], "area_angstrom2": 104.6, "formula": "Ga24Ni64Si128V24", "electron_barrier_eV": 0.5, "hole_barrier_eV": 0.61, "interface_energy_J_per_m2": 0.32, "depth_of_the_deepest_atom_whose_bonding_differs_from_the_bulks_angstrom": 3.8, "k_mesh": [4, 2, 1], "largest_force_eV_per_angstrom": 0.117, "relaxation_settled": true, "thickest_mixed_layer_angstrom": 2.7, "contact_atoms": 112, "contact_atoms_over_3.6_angstrom_from_the_semiconductors": 61, "structure_from_the_learned_potential": {"lattice_angstrom": [[-7.693, 5.44, 0.0], [-3.846, -10.879, 0.0], [-3.374, -3.493, 36.41]], "species": ["Ni", "Ni", "Ni", "Ni", "Ni", "Ni", "Ni", "Ni", "Ni", "Ni", "Ni", "Ni", "Ga", "V", "V", "V", "Ga", "V", "V", "Ga", "V", "Ga", "Ga", "Ga", "Ni", "Ni", "Ni", "Ni", "Ni", "Ni", "Ni", "Si", "Ni", "Ni", "Si", "Si", "Si", "Si", "Ni", "Ni", "Si", "Si", "Si", "Ni", "Ni", "Ni", "Si", "Si", "Si", "Si", "Si", "Si", "Si", "Si", "Si", "Si", "Si", "Si", "Si", "Si", "Si", "Si", "Si", "Si", "Si", "Si", "Si", "Si", "Si", "Si", "Si", "Si", "Si", "Si", "Si", "Si", "Si", "Si", "Si", "Si", "Si", "Si", "Si", "Si", "Si", "Si", "Si", "Si", "Si", "Si", "Si", "Si", "Si", "Si", "Si", "Si", "Si", "Si", "Si", "Si", "Si", "Si", "Si", "Si", "Si", "Si", "Si", "Si", "Si", "Si", "Si", "Si", "Si", "Si", "Si", "Si", "Si", "Si", "Si", "Si", "Si", "Si", "Si", "Si", "Si", "Si", "Si", "Si", "Si", "Si", "Si", "Si", "Si", "Si", "Si", "Si", "Si", "Si", "Si", "Si", "Si", "Si", "Si", "Si", "Si", "Si", "Ni", "Si", "Si", "Si", "Si", "Si", "Si", "Si", "Si", "Si", "Si", "Si", "Si", "Si", "Si", "Si", "Ni", "Si", "Si", "Si", "Si", "Si", "Ni", "Ni", "Ni", "Ni", "Ni", "Ni", "Ni", "Ni", "Ni", "Ni", "Ni", "Ni", "V", "Ga", "Ga", "Ga", "V", "V", "V", "Ga", "V", "Ga", "V", "Ga", "Ni", "Ni", "Ni", "Ni", "Ni", "Ni", "Ni", "Ni", "Ni", "Ni", "Ni", "Ni", "V", "V", "V", "V", "V", "V", "Ga", "Ga", "Ga", "Ga", "Ga", "Ga", "Ni", "Ni", "Ni", "Ni", "Ni", "Ni", "Ni", "Ni", "Ni", "Ni", "Ni", "Ni", "V", "V", "V", "V", "V", "V", "Ga", "Ga", "Ga", "Ga", "Ga", "Ga"], "cartesian_positions_angstrom": [[-6.481, 3.33, -15.334], [-4.47, -9.418, -15.678], [-4.629, -0.18, -15.35], [-8.558, -1.779, -15.277], [-6.622, -5.429, -15.278], [-7.491, 0.856, -15.23], [-2.819, -3.612, -15.192], [-7.571, -8.14, -15.189], [-9.383, -4.337, -15.265], [-1.904, -0.931, -15.198], [-5.513, -2.717, -15.203], [-3.623, -6.193, -15.097], [-7.434, 5.178, -14.111], [-2.112, 1.314, -13.926], [-8.626, -6.32, -13.979], [-8.432, 2.704, -13.925], [-5.47, 1.527, -13.888], [-3.454, -8.316, -13.848], [-6.576, -0.979, -13.823], [-3.718, -1.785, -13.792], [-4.651, -4.444, -13.695], [-1.789, -5.253, -13.71], [-5.764, -6.947, -13.641], [-7.387, -3.683, -13.728], [-8.891, -1.982, -12.88], [-9.599, -4.46, -12.743], [-3.85, 2.786, -12.603], [-7.458, 0.943, -12.561], [-1.79, -0.901, -12.584], [-3.698, -6.223, -12.499], [-5.506, -2.613, -12.197], [-4.237, -9.917, -12.045], [-5.226, 0.024, -11.613], [-7.028, 4.478, -11.654], [-2.973, 0.931, -11.688], [-8.503, -6.202, -11.543], [-5.912, 2.469, -11.511], [-8.493, 2.792, -11.433], [-5.993, -5.546, -11.325], [-5.192, -8.038, -11.428], [-7.282, -1.284, -11.38], [-10.328, -2.579, -11.281], [-3.516, -1.825, -11.246], [-7.799, -3.572, -11.19], [-3.87, -4.111, -11.069], [-9.446, -0.254, -11.07], [-4.079, -6.217, -10.173], [-5.804, -3.622, -10.039], [-1.986, -3.815, -9.799], [-7.582, -5.366, -9.609], [-11.364, -5.484, -9.621], [-3.815, -0.066, -9.592], [-5.583, -9.464, -9.612], [-5.827, 1.27, -9.509], [-9.561, -3.941, -9.481], [-7.8, -0.008, -9.454], [-5.775, -2.709, -7.806], [-3.875, -6.795, -7.809], [-7.662, -6.756, -7.696], [-1.912, -2.74, -7.706], [-7.665, 4.043, -7.704], [-5.723, 2.736, -7.67], [-5.775, -8.157, -7.667], [-3.828, -1.389, -7.641], [-7.7, -1.366, -7.588], [-9.631, -2.657, -7.572], [-5.762, -4.056, -5.831], [-5.741, 1.373, -5.756], [-1.926, -4.093, -5.78], [-5.764, -9.531, -5.759], [-9.633, -4.092, -5.737], [-3.84, 0.0, -5.753], [-7.686, -5.418, -5.762], [-0.002, -0.022, -5.781], [-3.861, -5.443, -5.84], [-7.669, 0.028, -5.727], [-3.846, -1.36, -3.846], [-7.693, -6.8, -3.846], [-7.693, 4.08, -3.846], [-3.846, -6.8, -3.846], [-7.693, -1.36, -3.846], [-5.77, -8.159, -3.846], [-5.77, -2.72, -3.846], [-9.616, -2.72, -3.846], [-1.923, -2.72, -3.846], [-5.77, 2.72, -3.846], [-5.77, -9.519, -1.923], [-5.77, -4.08, -1.923], [-9.616, -4.08, -1.923], [-1.923, -4.08, -1.923], [-5.77, 1.36, -1.923], [-3.846, -5.44, -1.923], [-3.846, 0.0, -1.923], [-7.693, 0.0, -1.923], [0.0, 0.0, -1.923], [-7.693, -5.44, -1.923], [-3.846, -6.8, 0.0], [-3.846, -1.36, 0.0], [-7.693, -1.36, 0.0], [-7.693, 4.08, 0.0], [-7.693, -6.8, 0.0], [-1.923, -2.72, 0.0], [-5.77, -8.159, 0.0], [-5.77, 2.72, 0.0], [-9.616, -2.72, 0.0], [-5.77, -2.72, 0.0], [-1.923, -4.08, 1.923], [-5.77, -9.519, 1.923], [-5.77, 1.36, 1.923], [-9.616, -4.08, 1.923], [-5.77, -4.08, 1.923], [0.0, 0.0, 1.923], [-3.846, -5.44, 1.923], [-7.693, -5.44, 1.923], [-7.693, 0.0, 1.923], [-3.846, 0.0, 1.923], [-7.693, 4.08, 3.846], [-3.846, -6.8, 3.846], [-7.693, -6.8, 3.846], [-7.693, -1.36, 3.846], [-3.846, -1.36, 3.846], [-9.616, -2.72, 3.846], [-1.923, -2.72, 3.846], [-5.77, -2.72, 3.846], [-5.77, 2.72, 3.846], [-5.77, -8.159, 3.846], [-9.615, -4.082, 5.786], [-1.958, -4.07, 5.773], [-5.79, -4.071, 5.755], [-5.761, 1.361, 5.784], [-5.743, -9.548, 5.756], [-7.721, 0.036, 5.754], [0.027, -0.044, 5.798], [-3.835, 0.032, 5.739], [-7.695, -5.46, 5.792], [-3.876, -5.444, 5.767], [-5.798, -2.549, 7.543], [-7.637, 3.963, 7.699], [-3.919, -6.844, 7.667], [-1.966, -2.703, 7.694], [-3.843, -1.304, 7.652], [-9.649, -2.697, 7.705], [-7.76, -1.268, 7.7], [-7.634, -6.777, 7.784], [-5.771, -8.275, 7.726], [-5.699, 2.637, 7.779], [-3.85, 2.235, 9.198], [-5.734, -3.802, 9.439], [-4.012, -5.415, 9.494], [-7.569, -5.203, 9.539], [-9.631, -4.13, 9.573], [-2.123, -4.044, 9.615], [-7.531, 5.176, 9.666], [-7.807, 0.16, 9.602], [-3.77, -0.121, 9.682], [-1.772, 1.156, 9.687], [-5.802, 1.418, 10.052], [-7.754, -7.998, 11.434], [-5.873, -2.74, 11.563], [-9.5, -2.983, 11.6], [-8.45, -0.896, 11.583], [-7.106, 3.904, 11.682], [-2.526, -0.7, 11.633], [-4.382, -6.291, 11.654], [-2.742, -3.176, 11.748], [-6.945, -5.494, 11.784], [-4.794, -0.046, 11.866], [-5.243, -9.168, 11.874], [-5.855, 2.017, 12.307], [-8.862, -6.415, 12.847], [-2.576, -5.423, 12.848], [-7.622, -3.558, 12.859], [-6.642, -0.994, 12.891], [-6.092, -7.288, 12.936], [-3.556, -8.028, 12.91], [-5.023, -4.41, 12.948], [-4.287, -1.963, 13.024], [-1.078, -2.373, 13.058], [-3.315, 1.242, 13.089], [-0.395, 0.066, 13.135], [-8.935, -1.736, 13.961], [-7.945, 0.988, 14.008], [-9.893, -4.443, 14.071], [-2.387, -0.775, 14.291], [-6.869, 3.681, 14.284], [-3.002, -3.566, 14.286], [-6.994, -5.352, 14.366], [-4.278, -6.279, 14.427], [-5.121, 0.144, 14.405], [-4.334, 2.826, 14.427], [-5.132, -9.029, 14.474], [-6.077, -2.676, 14.497], [-2.138, -5.487, 15.497], [-8.142, -3.555, 15.547], [-7.162, -0.739, 15.551], [-3.034, -8.068, 15.541], [-1.114, -2.55, 15.614], [-0.282, -0.006, 15.671], [-8.921, -6.089, 15.66], [-4.137, -1.804, 15.705], [-6.227, -7.239, 15.715], [-3.213, 1.061, 15.74], [-6.262, 1.776, 15.76], [-4.97, -4.391, 15.754], [-9.979, -4.42, 17.016], [-4.298, 2.821, 17.086], [-2.252, -0.799, 17.031], [-8.073, 0.969, 17.061], [-6.158, -2.604, 17.092], [-4.178, -6.326, 17.054], [-5.126, 0.038, 17.084], [-2.979, -3.603, 16.982], [-8.897, -1.76, 16.992], [-6.965, -5.288, 17.021], [-5.029, -8.98, 17.076], [-6.938, 3.726, 17.084], [-3.219, 1.094, 18.356], [-1.185, -2.478, 18.436], [-7.004, -0.734, 18.484], [-4.988, -4.364, 18.362], [-3.134, -8.056, 18.464], [-8.885, -6.168, 18.405], [-8.094, -3.626, 18.389], [-6.177, -7.225, 18.373], [-0.335, 0.063, 18.44], [-6.108, 1.813, 18.49], [-4.151, -1.848, 18.297], [-2.293, -5.567, 18.387], [-6.982, 3.782, 19.842], [-5.044, 0.024, 19.948], [-3.001, -3.691, 19.643], [-8.875, -1.803, 19.759], [-6.988, -5.355, 19.745], [-5.137, -8.931, 19.83], [-6.158, -2.631, 19.777], [-4.261, -6.269, 19.794], [-9.977, -4.473, 19.819], [-4.208, 2.82, 19.821], [-2.295, -0.668, 19.772], [-8.06, 1.045, 19.78]]}, "structure_relaxed_in_r2scan": {"lattice_angstrom": [[-7.693, 5.44, 0.0], [-3.846, -10.879, 0.0], [-3.371, -3.486, 36.407]], "species": ["Ni", "Ni", "Ni", "Ni", "Ni", "Ni", "Ni", "Ni", "Ni", "Ni", "Ni", "Ni", "Ga", "V", "V", "V", "Ga", "V", "V", "Ga", "V", "Ga", "Ga", "Ga", "Ni", "Ni", "Ni", "Ni", "Ni", "Ni", "Ni", "Si", "Ni", "Ni", "Si", "Si", "Si", "Si", "Ni", "Ni", "Si", "Si", "Si", "Ni", "Ni", "Ni", "Si", "Si", "Si", "Si", "Si", "Si", "Si", "Si", "Si", "Si", "Si", "Si", "Si", "Si", "Si", "Si", "Si", "Si", "Si", "Si", "Si", "Si", "Si", "Si", "Si", "Si", "Si", "Si", "Si", "Si", "Si", "Si", "Si", "Si", "Si", "Si", "Si", "Si", "Si", "Si", "Si", "Si", "Si", "Si", "Si", "Si", "Si", "Si", "Si", "Si", "Si", "Si", "Si", "Si", "Si", "Si", "Si", "Si", "Si", "Si", "Si", "Si", "Si", "Si", "Si", "Si", "Si", "Si", "Si", "Si", "Si", "Si", "Si", "Si", "Si", "Si", "Si", "Si", "Si", "Si", "Si", "Si", "Si", "Si", "Si", "Si", "Si", "Si", "Si", "Si", "Si", "Si", "Si", "Si", "Si", "Si", "Si", "Si", "Si", "Si", "Ni", "Si", "Si", "Si", "Si", "Si", "Si", "Si", "Si", "Si", "Si", "Si", "Si", "Si", "Si", "Si", "Ni", "Si", "Si", "Si", "Si", "Si", "Ni", "Ni", "Ni", "Ni", "Ni", "Ni", "Ni", "Ni", "Ni", "Ni", "Ni", "Ni", "V", "Ga", "Ga", "Ga", "V", "V", "V", "Ga", "V", "Ga", "V", "Ga", "Ni", "Ni", "Ni", "Ni", "Ni", "Ni", "Ni", "Ni", "Ni", "Ni", "Ni", "Ni", "V", "V", "V", "V", "V", "V", "Ga", "Ga", "Ga", "Ga", "Ga", "Ga", "Ni", "Ni", "Ni", "Ni", "Ni", "Ni", "Ni", "Ni", "Ni", "Ni", "Ni", "Ni", "V", "V", "V", "V", "V", "V", "Ga", "Ga", "Ga", "Ga", "Ga", "Ga"], "cartesian_positions_angstrom": [[-6.473, 3.352, -15.35], [-4.461, -9.428, -15.73], [-4.696, -0.189, -15.37], [-8.522, -1.748, -15.271], [-6.526, -5.356, -15.235], [-7.525, 0.763, -15.232], [-2.794, -3.572, -15.137], [-7.628, -8.179, -15.202], [-9.444, -4.321, -15.304], [-1.912, -0.972, -15.224], [-5.542, -2.744, -15.229], [-3.608, -6.153, -15.059], [-7.426, 5.186, -14.126], [-2.062, 1.32, -13.935], [-8.566, -6.3, -13.996], [-8.415, 2.712, -13.924], [-5.512, 1.533, -13.894], [-3.503, -8.337, -13.84], [-6.573, -0.995, -13.783], [-3.762, -1.743, -13.796], [-4.661, -4.429, -13.683], [-1.812, -5.225, -13.662], [-5.779, -6.959, -13.625], [-7.433, -3.659, -13.744], [-8.876, -1.959, -12.861], [-9.57, -4.484, -12.751], [-3.875, 2.779, -12.61], [-7.469, 0.981, -12.575], [-1.793, -0.896, -12.606], [-3.74, -6.224, -12.494], [-5.516, -2.622, -12.176], [-4.225, -9.923, -12.057], [-5.162, 0.062, -11.602], [-7.022, 4.489, -11.653], [-2.938, 0.958, -11.691], [-8.503, -6.215, -11.542], [-5.929, 2.466, -11.507], [-8.475, 2.811, -11.426], [-6.002, -5.548, -11.361], [-5.182, -8.057, -11.396], [-7.272, -1.249, -11.37], [-10.318, -2.581, -11.296], [-3.509, -1.832, -11.283], [-7.797, -3.566, -11.198], [-3.864, -4.109, -11.052], [-9.466, -0.255, -11.068], [-4.078, -6.221, -10.171], [-5.813, -3.666, -10.027], [-1.963, -3.799, -9.802], [-7.6, -5.357, -9.61], [-11.373, -5.484, -9.612], [-3.815, -0.071, -9.591], [-5.592, -9.488, -9.582], [-5.841, 1.246, -9.511], [-9.582, -3.944, -9.489], [-7.818, -0.026, -9.439], [-5.776, -2.725, -7.803], [-3.879, -6.794, -7.81], [-7.675, -6.754, -7.696], [-1.907, -2.747, -7.698], [-7.665, 4.038, -7.701], [-5.723, 2.724, -7.677], [-5.788, -8.154, -7.665], [-3.83, -1.399, -7.639], [-7.703, -1.378, -7.576], [-9.635, -2.667, -7.574], [-5.755, -4.063, -5.821], [-5.744, 1.371, -5.757], [-1.929, -4.098, -5.773], [-5.768, -9.53, -5.761], [-9.63, -4.097, -5.736], [-3.844, 0.002, -5.753], [-7.682, -5.419, -5.762], [-0.001, -0.02, -5.782], [-3.86, -5.451, -5.834], [-7.671, 0.026, -5.725], [-3.846, -1.36, -3.846], [-7.693, -6.8, -3.846], [-7.693, 4.08, -3.846], [-3.846, -6.8, -3.846], [-7.693, -1.36, -3.846], [-5.77, -8.159, -3.846], [-5.77, -2.72, -3.846], [-9.616, -2.72, -3.846], [-1.923, -2.72, -3.846], [-5.77, 2.72, -3.846], [-5.77, -9.519, -1.923], [-5.77, -4.08, -1.923], [-9.616, -4.08, -1.923], [-1.923, -4.08, -1.923], [-5.77, 1.36, -1.923], [-3.846, -5.44, -1.923], [-3.846, 0.0, -1.923], [-7.693, 0.0, -1.923], [0.0, 0.0, -1.923], [-7.693, -5.44, -1.923], [-3.846, -6.8, 0.0], [-3.846, -1.36, 0.0], [-7.693, -1.36, 0.0], [-7.693, 4.08, 0.0], [-7.693, -6.8, 0.0], [-1.923, -2.72, 0.0], [-5.77, -8.159, 0.0], [-5.77, 2.72, 0.0], [-9.616, -2.72, 0.0], [-5.77, -2.72, 0.0], [-1.923, -4.08, 1.923], [-5.77, -9.519, 1.923], [-5.77, 1.36, 1.923], [-9.616, -4.08, 1.923], [-5.77, -4.08, 1.923], [0.0, 0.0, 1.923], [-3.846, -5.44, 1.923], [-7.693, -5.44, 1.923], [-7.693, 0.0, 1.923], [-3.846, 0.0, 1.923], [-7.693, 4.08, 3.846], [-3.846, -6.8, 3.846], [-7.693, -6.8, 3.846], [-7.693, -1.36, 3.846], [-3.846, -1.36, 3.846], [-9.616, -2.72, 3.846], [-1.923, -2.72, 3.846], [-5.77, -2.72, 3.846], [-5.77, 2.72, 3.846], [-5.77, -8.159, 3.846], [-9.611, -4.092, 5.786], [-1.952, -4.068, 5.776], [-5.789, -4.076, 5.754], [-5.759, 1.37, 5.796], [-5.747, -9.537, 5.76], [-7.714, 0.037, 5.756], [0.018, -0.036, 5.796], [-3.833, 0.038, 5.738], [-7.688, -5.473, 5.8], [-3.87, -5.442, 5.767], [-5.785, -2.547, 7.538], [-7.641, 3.972, 7.692], [-3.916, -6.843, 7.663], [-1.968, -2.701, 7.698], [-3.842, -1.289, 7.656], [-9.649, -2.701, 7.697], [-7.759, -1.28, 7.692], [-7.648, -6.781, 7.799], [-5.757, -8.274, 7.735], [-5.712, 2.648, 7.788], [-3.83, 2.226, 9.216], [-5.72, -3.8, 9.438], [-4.006, -5.435, 9.508], [-7.561, -5.194, 9.538], [-9.628, -4.12, 9.568], [-2.119, -4.059, 9.614], [-7.523, 5.167, 9.672], [-7.789, 0.133, 9.598], [-3.78, -0.098, 9.682], [-1.755, 1.161, 9.692], [-5.839, 1.453, 10.026], [-7.795, -7.985, 11.449], [-5.885, -2.772, 11.579], [-9.516, -2.95, 11.585], [-8.451, -0.912, 11.582], [-7.111, 3.904, 11.688], [-2.539, -0.7, 11.621], [-4.396, -6.298, 11.684], [-2.706, -3.177, 11.741], [-6.988, -5.508, 11.78], [-4.787, -0.013, 11.86], [-5.239, -9.157, 11.882], [-5.881, 2.014, 12.294], [-8.887, -6.402, 12.883], [-2.571, -5.434, 12.853], [-7.648, -3.535, 12.85], [-6.625, -0.97, 12.855], [-6.101, -7.282, 12.941], [-3.549, -8.049, 12.936], [-5.034, -4.426, 12.937], [-4.273, -1.964, 12.972], [-1.085, -2.39, 13.062], [-3.306, 1.232, 13.085], [-0.372, 0.081, 13.13], [-8.963, -1.731, 13.99], [-7.915, 0.99, 13.993], [-9.895, -4.416, 14.069], [-2.358, -0.778, 14.28], [-6.893, 3.668, 14.279], [-3.029, -3.562, 14.246], [-7.022, -5.34, 14.33], [-4.235, -6.283, 14.441], [-5.141, 0.15, 14.394], [-4.314, 2.82, 14.418], [-5.179, -9.041, 14.452], [-6.062, -2.652, 14.48], [-2.101, -5.452, 15.509], [-8.113, -3.547, 15.528], [-7.172, -0.747, 15.534], [-3.063, -8.089, 15.588], [-1.126, -2.573, 15.626], [-0.218, 0.042, 15.662], [-8.958, -6.106, 15.599], [-4.139, -1.754, 15.684], [-6.187, -7.177, 15.678], [-3.264, 1.019, 15.73], [-6.227, 1.778, 15.747], [-5.04, -4.414, 15.744], [-9.918, -4.44, 17.016], [-4.234, 2.831, 17.056], [-2.21, -0.783, 16.991], [-8.018, 0.973, 17.055], [-6.115, -2.583, 17.091], [-4.121, -6.281, 17.062], [-5.171, 0.033, 17.12], [-3.021, -3.611, 16.957], [-8.885, -1.775, 16.981], [-7.019, -5.285, 17.002], [-5.065, -8.969, 17.055], [-6.966, 3.72, 17.09], [-3.235, 1.07, 18.318], [-1.25, -2.472, 18.422], [-7.05, -0.741, 18.529], [-5.058, -4.386, 18.346], [-3.159, -8.082, 18.401], [-8.895, -6.219, 18.393], [-8.047, -3.612, 18.411], [-6.131, -7.177, 18.335], [-0.347, 0.106, 18.43], [-6.057, 1.861, 18.508], [-4.07, -1.828, 18.266], [-2.21, -5.559, 18.374], [-7.04, 3.784, 19.843], [-5.083, 0.015, 19.989], [-3.042, -3.73, 19.628], [-8.914, -1.813, 19.783], [-7.02, -5.375, 19.763], [-5.177, -8.904, 19.846], [-6.151, -2.639, 19.79], [-4.229, -6.289, 19.784], [-9.976, -4.487, 19.777], [-4.138, 2.824, 19.808], [-2.293, -0.615, 19.784], [-8.02, 1.1, 19.791]]}}], "notes_on_the_results": {"notes": ["in 1 of its 2 cells the two crystals have mixed, so the interface isn't abrupt: the barrier there is that of the mixed layer found, and not of the contact's own crystal and face, and the interface energy includes the heat of that reaction, as far as this thin cell and short search let it go", "the search could add or remove atoms at the chemical potentials given, as if from a reservoir, and the interface energy includes what that gained; had the two crystals been their only source, with pure elements left over, the same cells would give 0.81 J/m², or less if those elements reacted in turn"]}, "run_times": ["structure search with the learned potential PET-MAD, 4 runs (99 to 240 atoms): 763 to 1,491 s each on 16 vCPUs (AMD EPYC).", "r²SCAN relaxation in our DFT code, 2 runs (151 to 240 atoms): 295 to 423 s each on 16 vCPUs (AMD EPYC).", "r²SCAN single point in our DFT code (151 atoms): 701 s on 16 vCPUs (AMD EPYC).", "r²SCAN single point in our DFT code (240 atoms): 262 s on 60 vCPUs (Intel Xeon)."]}